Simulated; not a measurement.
{"formula": "InSbSe", "space_group": "Pm", "property": "electronic permittivity and Born charges", "method": {"name": "HSE06 perturbation theory, with the ions held, on the structure from r²SCAN+rVV10", "program": "dft", "known_error": "In our tests of HSE06 on 19 crystals without moments, the electronic permittivity was typically 2% from the measured one, and at worst 35% too low."}, "notes": ["The indices and the reflectance, at normal incidence, hold well below the gap and above the vibrations, and the polarisability is by Clausius and Mossotti's relation. A single permittivity is a mean over directions, and the single index and the reflectance follow from the mean electronic permittivity. The principal indices are listed lowest first, and the birefringence is their spread.", "Tensors have x along a and y in the plane of a and b, and a Born tensor is that of the atom at its site's listed position, with a row for each direction of the field. An element's sites are numbered in the structure's order.", "The structure's stability wasn't tested in HSE06.", "The values leave out spin–orbit coupling.", "The remaining notes are on the crystal's structure and ground state.", "Without spin–orbit coupling, a narrow gap in r²SCAN+rVV10 of a compound of Sb, Te, Hg or Tl can be too wide as well as too narrow."], "caution": "Some of these results are doubtful; see the notes after them.", "structure": {"cell": {"a": 6.799, "b": 4.073, "c": 7.56, "beta": 106.9}, "sites": [["In", "1a", 0, 0, 0], ["In", "1b", 0.4662, 0.5, 0.0224], ["Sb", "1a", 0.2001, 0, 0.3854], ["Sb", "1b", 0.4986, 0.5, 0.401], ["Se", "1a", 0.5966, 0, 0.8639], ["Se", "1b", 0.0806, 0.5, 0.8069]], "relaxed_in": "r²SCAN+rVV10", "starting_structure": "a calculated one from the Alexandria database"}, "values": {"electronic_permittivity": 7.6, "refractive_index": 2.76, "principal_refractive_indices": [2.567, 2.711, 2.978], "birefringence": 0.411, "reflectance_below_the_gap": 0.219, "electronic_polarisability_Å3_per_formula_unit": 16.4, "electronic_permittivity_tensor": [[6.61, 0, -0.12], [0, 8.87, 0], [-0.12, 0, 7.33]], "born_charges_e": [{"site": "In1", "mean": 2.31, "tensor": [[3.1, 0, 0.74], [0, 2.58, 0], [0.42, 0, 1.24]]}, {"site": "In2", "mean": 2.2, "tensor": [[2.35, 0, -0.78], [0, 2.84, 0], [-0.45, 0, 1.4]]}, {"site": "Sb1", "mean": -0.11, "tensor": [[-0.33, 0, 0.01], [0, -0.2, 0], [-0.33, 0, 0.2]]}, {"site": "Sb2", "mean": -0.08, "tensor": [[-0.32, 0, -0.02], [0, -0.14, 0], [0.42, 0, 0.21]]}, {"site": "Se1", "mean": -2.32, "tensor": [[-2.97, 0, 0.23], [0, -2.58, 0], [0.05, 0, -1.42]]}, {"site": "Se2", "mean": -1.99, "tensor": [[-1.83, 0, -0.18], [0, -2.5, 0], [-0.11, 0, -1.64]]}]}, "ground_state": {"method": "r²SCAN+rVV10", "program": "dft", "energy_above_hull_meV_per_atom": 28, "magnetic_order": "none"}, "notes_on_the_results": {"notes": ["The field's k-mesh was a little too coarse. So HSE06's response is corrected by two thirds of the change that r²SCAN shows from that mesh to a converged one, since HSE06's electronic permittivity changed by about that share in our tests. Uncorrected, the mean electronic permittivity is 7.56.", "Light that passes straight through the layers has indices of 2.570 and 2.978, which differ by 0.408.", "Where the gap without exact exchange is narrow or closed, as it is here, HSE06's electronic permittivity can be far off."]}, "run_times": {"this_property": ["HSE06 single point (6 atoms, 36 k-points): 51 s on 16 vCPUs (AMD EPYC).", "HSE06 DFPT permittivity and Born charges with their ground state (6 atoms, 36 k-points): 7.4 min on 16 vCPUs (AMD EPYC).", "HSE06 DFPT permittivity and Born charges with their ground state (6 atoms, 180 k-points): 28 min on 32 vCPUs (Intel Xeon).", "r²SCAN DFPT permittivity and Born charges with their ground state (6 atoms, 36 k-points): 69 s on 4 vCPUs (AMD EPYC).", "r²SCAN DFPT permittivity and Born charges with their ground state, 2 runs (6 atoms): 2.9 min (180 k-points) and 4.0 min (120 k-points, 840-point k-mesh for the field's response in a reduced basis) on 16 vCPUs (AMD EPYC).", "Together these used 19 vCPU-hours."]}}